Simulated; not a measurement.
{"formula": "RbUTaO6", "space_group": "Imma", "property": "electric field gradients and quadrupole couplings", "method": {"name": "r²SCAN", "program": "dft", "known_error": "In our tests on 74 crystals, 83 quadrupole couplings of various elements lay typically 10% from the measured ones, and within 25% four times in five, though small ones can be far off."}, "notes": ["The gradients are for atoms at rest. Vzz is the tensor's principal value of largest size. A coupling is the size of eQVzz/h, for the isotope's tabulated quadrupole moment Q (Stone, IAEA, INDC(NDS)-0833, 2021). A site's number counts its element's sites in the structure's order. The gradients are calculated with harder PAW data than usual, which can change the gradients at elements other than U by about a tenth.", "Spin–orbit coupling is left out, which can move the gradients at and beside U and Ta. In our tests it moved some heavy elements' by next to nothing, and Bi's in Bi₂Se₃ by over half.", "The remaining notes are on the crystal's structure and ground state.", "Where empty 5f levels set the gap, that in r²SCAN can be far narrower than a hybrid functional's, and we haven't tested it against measurement.", "With spin–orbit coupling a gap in r²SCAN is usually too narrow, so it needn't be nearer the real one than the gap without."], "values": {"sites": {"Rb": {"Vzz_1e21_V_per_m2": -0.89, "asymmetry": 0.39, "isotope": "87Rb", "quadrupole_coupling_size_MHz": 2.86, "highest_NQR_line_MHz": 1.47}, "U": {"Vzz_1e21_V_per_m2": 6.73, "asymmetry": 0.71, "Vzz_axis": "at 50° to its shortest bond (to O)"}, "Ta": {"Vzz_1e21_V_per_m2": -17.9, "asymmetry": 0.08, "isotope": "181Ta", "quadrupole_coupling_size_MHz": 1372, "highest_NQR_line_MHz": 294}, "O1": {"Vzz_1e21_V_per_m2": -0.43, "asymmetry": 0.68, "isotope": "17O", "quadrupole_coupling_size_MHz": 0.264, "highest_NQR_line_MHz": 0.074}, "O2": {"Vzz_1e21_V_per_m2": 1.86, "asymmetry": 0.28, "isotope": "17O", "quadrupole_coupling_size_MHz": 1.15, "highest_NQR_line_MHz": 0.34}, "O3": {"Vzz_1e21_V_per_m2": 2.1, "asymmetry": 0.47, "isotope": "17O", "quadrupole_coupling_size_MHz": 1.3, "highest_NQR_line_MHz": 0.374}}}, "structure": {"cell": {"a": 7.438, "b": 7.846, "c": 10.717}, "sites": [["Rb", "4e", 0, 0.25, 0.5989], ["U", "4a", 0, 0, 0], ["Ta", "4c", 0.25, 0.25, 0.25], ["O", "4e", 0, 0.25, 0.305], ["O", "4e", 0, 0.25, 0.9259], ["O", "16j", 0.197, 0.0694, 0.1246]], "relaxed_in": "r²SCAN", "starting_structure": "a calculated one from the Alexandria database"}, "ground_state": {"method": "r²SCAN", "program": "dft", "energy_above_hull_meV_per_atom": 22, "magnetic_order": "none"}, "run_times": {"this_property": ["r²SCAN single point with electric field gradients (18 atoms, 5×5×5 k-mesh, 800 eV cutoff): 3.1 min on 4 vCPUs (Intel Xeon)."]}}